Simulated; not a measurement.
{"formula": "Ca2IrPt3Ga4", "space_group": "P-4m2", "property": "relaxed structure and formation energy", "method": {"name": "r²SCAN", "program": "our DFT code", "known_error": "On alloys and other crystals with few anions or none in our tests, it missed measured formation enthalpies by 0.05 eV per atom and volumes by 1.5% on average. Its competing phases and elements may have used any of our builds. Put on one zero, their energies agreed within 0.13 meV per atom in nine of ten, but about one magnetic run in fifty ended in another state."}, "notes": ["A learned potential took the relaxation's first steps, and DFT finished it. No distortion of lower symmetry was looked for, except any that an order of spins or orbitals brings, so the crystal may be unstable against one.", "The values with spin–orbit coupling rest on a further run, with no atom moved. All the others leave it out. In our tests on six compounds, our DFT code and VASP differed by 0.01 eV per atom on average in the coupling's effect on the formation energy.", "The hull is built from a list of measured and predicted phases of these elements, in the same method. Most of those were relaxed by a learned potential and then loosely by DFT, which in a few left the potential's cell as it was.", "In our tests the cohesive energies of 22 transition metals missed by 0.4 eV per atom on average, and a compound carries its elements' errors in proportion.", "The states at the Fermi level are averaged over about 0.1 eV.", "A label such as Pt1 counts that element's sites, in the structure's order.", "The formation energy is relative to fcc Ca, fcc Ir, fcc Pt and α-Ga.", "Our list of phases has no other structure of this formula, so none was compared."], "structure": {"cell": {"a": 4.212, "c": 10.437}, "sites": [["Ca", "2g", 0, 0.5, 0.2415], ["Ir", "1a", 0, 0, 0], ["Pt", "1b", 0.5, 0.5, 0], ["Pt", "2g", 0, 0.5, 0.6345], ["Ga", "1c", 0.5, 0.5, 0.5], ["Ga", "1d", 0, 0, 0.5], ["Ga", "2g", 0, 0.5, 0.8722]], "relaxed_in": "r²SCAN", "before_relaxation": {"source": "a calculated one from the Alexandria database", "space_group": "P-4m2", "cell": {"a": 4.243, "c": 10.567}, "sites": [["Ca", "2g", 0, 0.5, 0.2412], ["Ir", "1a", 0, 0, 0], ["Pt", "1b", 0.5, 0.5, 0], ["Pt", "2g", 0, 0.5, 0.6354], ["Ga", "1c", 0.5, 0.5, 0.5], ["Ga", "1d", 0, 0, 0.5], ["Ga", "2g", 0, 0.5, 0.8715]]}}, "values": {"formation_energy_eV_per_atom": -0.903, "energy_above_hull_meV_per_atom": 0, "cohesive_energy_eV_per_atom": 4.87, "band_gap_eV": 0.0, "states_at_fermi_level_per_eV_per_atom": 0.35, "unenhanced_sommerfeld_coefficient_mJ_per_K2_per_mol_of_atoms": 0.82, "density_g_per_cm3": 10.19, "volume_Å3_per_atom": 18.52, "magnetic_order": "none", "formation_energy_with_spin_orbit_eV_per_atom": -0.881, "band_gap_with_spin_orbit_eV": 0.0, "states_at_fermi_level_with_spin_orbit_per_eV_per_atom": 0.35, "dimensions_of_bonding": 3, "is_polar": false, "nearest_neighbours_Å": {"Pt–Ga": 2.48, "Ir–Ga": 2.49, "Ca–Ga": 3.21}, "neighbours": {"Ca": "8 Ga (4 at 3.21 and 4 at 3.42 Å), 6 Pt (4 at 3.25 and 2 at 3.28 Å) and 2 Ir at 3.28 Å", "Ir": "4 Ga at 2.49 Å, 4 Pt at 2.98 Å and 4 Ca at 3.28 Å [distorted cuboctahedron]", "Pt1": "4 Ga at 2.49 Å, 4 Ir at 2.98 Å and 4 Ca at 3.28 Å [distorted cuboctahedron]", "Pt2": "5 Ga (1 at 2.48 and 4 at 2.53 Å) and 4 Ca at 3.25 Å", "Ga1 and Ga2": "4 Pt at 2.53 Å, 4 Ga at 2.98 Å and 4 Ca at 3.42 Å [distorted cuboctahedron]", "Ga3": "3 Pt (1 at 2.48 and 2 at 2.49 Å), 2 Ir at 2.49 Å and 4 Ca at 3.21 Å"}, "lowest_mixture_of_other_formulas": [{"formula": "CaPt2Ga2", "space_group": "P4/nmm", "share_of_atoms": 0.5, "formation_energy_eV_per_atom": -0.955, "structure_is_from": "OQMD"}, {"formula": "CaIrPtGa2", "space_group": "P4/nmm", "share_of_atoms": 0.5, "formation_energy_eV_per_atom": -0.83, "structure_is_from": "OQMD"}], "energy_above_that_mixture_meV_per_atom": -10}, "notes_on_the_results": {"notes": ["The relaxed crystal is itself among the listed phases, one from Alexandria.", "No lower state came from starting with parallel spins."]}, "run_times": {"relaxation_and_ground_state": ["The learned potential PET-MAD, first guess at the structure, which DFT may not use (10 atoms): 18 s on 4 vCPUs (AMD EPYC).", "Our DFT code, r²SCAN single point, 5 runs (10 atoms): from 13 s (196 k-points, light settings) to 29 s (486 k-points) on 4 vCPUs (AMD EPYC), summing to 1.7 min.", "Our DFT code, r²SCAN relaxation (10 atoms, 196 k-points, 5 steps): 26 s on 4 vCPUs (AMD EPYC).", "Our DFT code, r²SCAN relaxation (10 atoms, 486 k-points, 5 steps): 17 s on 16 vCPUs (AMD EPYC).", "Our DFT code, r²SCAN single point with band energies (10 atoms, 256 k-points, bands at 126 k-points): 14 s on 16 vCPUs (AMD EPYC).", "Our DFT code, r²SCAN single point with density of states (10 atoms, 147 k-points, 1,176-point k-mesh for the density of states): 36 s on 4 vCPUs (AMD EPYC).", "Our DFT code, r²SCAN+SOC single point with density of states (10 atoms, 147 k-points, 1,176-point k-mesh for the density of states): 39 s on 16 vCPUs (AMD EPYC).", "Together these used 31 vCPU-minutes."]}}